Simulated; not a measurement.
{"material": "amorphous La₀.₈Hf₀.₂O₁.₆ on GaN", "family": "amorphous insulators on GaN and silicon carbide", "design": {"channel": "GaN", "host": "La", "guest": "Hf", "share": 0.2, "nitrogen": 0}, "what": "one cell of amorphous La₀.₈Hf₀.₂O₁.₆", "formula": "Hf7La28O56", "method": "Quenched from the melt with the learned potential PET-MAD, which also gave the vibrations, and relaxed with its cell in r²SCAN (our DFT code). The gap with vibrations is from one snapshot, so its difference from the gap at rest is noisy. A gap is at Γ. It passes over one filled level for every 20 anions, and up to as many empty ones that are spread over fewer than ten atoms. The optical permittivity is from r²SCAN in VASP.", "check_against_measurements": {"summary": "Barriers for holes were compared with 18 photoemission values from three groups, mostly of simple oxides on GaN. A change of insulator within one group's values was 0.63 eV off, against 1.03 eV for predicting no change, but among the metal oxides alone it was hardly better than predicting no change. Barriers for electrons failed the same check (1.6 eV off, no better than no change), and oxynitrides, the interface's own dipole and the other properties are unchecked.", "properties": {"barrier for holes": {"bar": "missed, with an error in a change of 0.63 eV, where 0.5 was allowed and predicting no change gives 1.03", "least_change_taken_as_resolved": "0.65 eV"}}, "failed": {"barrier for electrons": "an error in a change of 1.63 eV, against a bar of 0.50 and 1.60 for predicting no change"}}, "known_limit": "Against 12 measured cases on GaN and SiC, ten of this method's conduction edges were within about 0.8 eV, as often high as low. MgO's was about 3 eV too low, and that of an oxide of Al and Ti 1.5 eV too high. So a change in the barrier for electrons between insulators was no better than predicting none.", "caveats": ["By our own rule, a cell is partly crystallised if its cations' strongest Bragg peak is over half a perfect crystal's. Glassy ones have 0.15 to 0.4 of it, and some lie between.", "The hybrid's gaps of these glasses can miss those of real films by about 2 eV either way. Silica's is 9.9 eV against a measured 8.9 (Afanas'ev and Stesmans, 2000), and MgO's barriers on GaN are 2.3 eV for holes and 0.1 for electrons, against a measured 1.2 and 2.8 (Supardan and colleagues, 2019)."], "quench_ps": 14.1, "partly_crystallised": true, "density_g_cm3": 6.679, "optical_permittivity_zz": 4.196, "gap_ev": {"r2scan": 3.951, "hse06": 4.953, "dielectric_dependent_pbe0": 5.594, "dielectric_dependent_pbe0_with_vibrations": 5.372}, "cations": {"Hf": {"anions_around": 5.571, "median_bond_angstrom": 2.085}, "La": {"anions_around": 6.5, "median_bond_angstrom": 2.463}}, "largest_force_left_ev_angstrom": 0.038, "structure_from_learned_potential": {"lattice_angstrom": [[11.434, 0.0, 0.0], [0.0, 11.434, 0.0], [0.0, 0.0, 11.434]], "sites_fractional": [["O", 0.8761, 0.8702, 0.7243], ["O", 0.9132, 0.894, 0.3029], ["O", 0.5177, 0.4608, 0.6517], ["La", 0.6894, 0.5936, 0.2628], ["O", 0.3901, 0.7235, 0.5959], ["La", 0.9564, 0.4392, 0.4161], ["La", 0.7771, 0.901, 0.4596], ["La", 0.9812, 0.7199, 0.1948], ["O", 0.4737, 0.9658, 0.8087], ["O", 0.3704, 0.7142, 0.3476], ["O", 0.4561, 0.9228, 0.4704], ["O", 0.0764, 0.107, 0.1945], ["O", 0.5071, 0.93, 0.1386], ["Hf", 0.5155, 0.3428, 0.785], ["La", 0.0029, 0.6894, 0.67], ["O", 0.08, 0.9579, 0.8511], ["O", 0.8572, 0.3646, 0.9214], ["O", 0.8516, 0.5562, 0.7359], ["O", 0.882, 0.6124, 0.3482], ["La", 0.4302, 0.0612, 0.9983], ["La", 0.3134, 0.5502, 0.657], ["O", 0.4524, 0.2504, 0.9249], ["O", 0.7867, 0.7108, 0.1127], ["La", 0.0028, 0.3428, 0.0705], ["O", 0.8686, 0.0895, 0.4834], ["O", 0.9734, 0.1446, 0.9731], ["O", 0.6352, 0.7858, 0.3291], ["La", 0.2525, 0.2432, 0.2111], ["O", 0.4011, 0.3945, 0.2566], ["O", 0.6527, 0.7648, 0.5796], ["Hf", 0.0509, 0.0003, 0.3282], ["O", 0.2686, 0.9835, 0.6544], ["O", 0.3648, 0.708, 0.9579], ["O", 0.815, 0.3487, 0.5477], ["O", 0.2587, 0.9311, 0.0149], ["La", 0.3378, 0.7982, 0.1553], ["La", 0.282, 0.8582, 0.816], ["O", 0.581, 0.5769, 0.4426], ["O", 0.5445, 0.5723, 0.093], ["O", 0.6868, 0.1911, 0.0946], ["La", 0.0282, 0.0398, 0.6487], ["La", 0.7647, 0.2145, 0.2872], ["O", 0.9755, 0.5452, 0.0672], ["O", 0.323, 0.4539, 0.4859], ["La", 0.2175, 0.2701, 0.5229], ["La", 0.5081, 0.372, 0.4369], ["La", 0.1623, 0.5863, 0.9647], ["O", 0.7007, 0.0171, 0.3023], ["O", 0.2061, 0.405, 0.0909], ["La", 0.2499, 0.8607, 0.4913], ["Hf", 0.9291, 0.8743, 0.8957], ["La", 0.2641, 0.5251, 0.2967], ["O", 0.6196, 0.6752, 0.8319], ["La", 0.5041, 0.055, 0.3234], ["La", 0.8121, 0.568, 0.9411], ["Hf", 0.1005, 0.0346, 0.0264], ["O", 0.3775, 0.1839, 0.4345], ["O", 0.6324, 0.2278, 0.7278], ["La", 0.4569, 0.0791, 0.6274], ["O", 0.9102, 0.3384, 0.2467], ["Hf", 0.4975, 0.5937, 0.9289], ["La", 0.9567, 0.3676, 0.7271], ["O", 0.8707, 0.1683, 0.721], ["La", 0.2431, 0.2894, 0.8596], ["Hf", 0.5113, 0.7441, 0.4562], ["La", 0.5383, 0.348, 0.1028], ["La", 0.6793, 0.5701, 0.6342], ["O", 0.2302, 0.1589, 0.0126], ["O", 0.1232, 0.0832, 0.462], ["O", 0.1831, 0.6653, 0.1575], ["La", 0.6562, 0.8732, 0.7616], ["O", 0.9675, 0.7083, 0.8895], ["La", 0.7788, 0.1744, 0.9126], ["O", 0.1154, 0.2294, 0.6966], ["O", 0.6672, 0.0162, 0.6134], ["O", 0.648, 0.3854, 0.2741], ["O", 0.0681, 0.5014, 0.5878], ["Hf", 0.7508, 0.1795, 0.5874], ["O", 0.4345, 0.1707, 0.1692], ["O", 0.6241, 0.1988, 0.456], ["O", 0.3731, 0.2681, 0.6913], ["O", 0.0978, 0.4252, 0.865], ["O", 0.608, 0.4421, 0.9009], ["O", 0.3756, 0.4805, 0.8537], ["O", 0.1421, 0.3648, 0.3495], ["La", 0.714, 0.8988, 0.142], ["O", 0.1813, 0.8962, 0.2924], ["O", 0.0527, 0.8485, 0.5401], ["O", 0.9911, 0.8966, 0.065], ["O", 0.1851, 0.6867, 0.7599], ["O", 0.7665, 0.9438, 0.9351]]}, "structure_after_r2scan": {"lattice_angstrom": [[11.522, 0.061, 0.292], [0.061, 11.522, -0.152], [0.292, -0.152, 11.312]], "sites_fractional": [["O", 0.891, 0.8664, 0.7317], ["O", 0.941, 0.8709, 0.3517], ["O", 0.554, 0.4722, 0.6505], ["La", 0.671, 0.5825, 0.2583], ["O", 0.4018, 0.7509, 0.6218], ["La", 0.9592, 0.4336, 0.3949], ["La", 0.7542, 0.9057, 0.4338], ["La", 0.9646, 0.7157, 0.2007], ["O", 0.4973, 0.9665, 0.8083], ["O", 0.3574, 0.7345, 0.3686], ["O", 0.4818, 0.9335, 0.4734], ["O", 0.0619, 0.1113, 0.1969], ["O", 0.4763, 0.9272, 0.1367], ["Hf", 0.5296, 0.3574, 0.7835], ["La", 0.0189, 0.6851, 0.6795], ["O", 0.0835, 0.9416, 0.8602], ["O", 0.8535, 0.3557, 0.9086], ["O", 0.8388, 0.5645, 0.7315], ["O", 0.8408, 0.5987, 0.3719], ["La", 0.4146, 0.0576, 0.9873], ["La", 0.3491, 0.5636, 0.6638], ["O", 0.4576, 0.2485, 0.9117], ["O", 0.7794, 0.696, 0.116], ["La", 0.9974, 0.3356, 0.0467], ["O", 0.8708, 0.0972, 0.4327], ["O", 0.9604, 0.1236, 0.9628], ["O", 0.6215, 0.7789, 0.3191], ["La", 0.2384, 0.2517, 0.1993], ["O", 0.3957, 0.3836, 0.2661], ["O", 0.6602, 0.757, 0.5675], ["Hf", 0.034, 0.0168, 0.3416], ["O", 0.2884, 0.0163, 0.6742], ["O", 0.3503, 0.7076, 0.9663], ["O", 0.8171, 0.3502, 0.5335], ["O", 0.2502, 0.934, 0.0149], ["La", 0.3078, 0.8065, 0.1621], ["La", 0.2809, 0.8501, 0.7968], ["O", 0.5511, 0.5767, 0.4349], ["O", 0.5042, 0.5766, 0.1212], ["O", 0.677, 0.1976, 0.0764], ["La", 0.0478, 0.0407, 0.6816], ["La", 0.7641, 0.2028, 0.262], ["O", 0.967, 0.5352, 0.0736], ["O", 0.3227, 0.4569, 0.4987], ["La", 0.2242, 0.2721, 0.5256], ["La", 0.5087, 0.3614, 0.4423], ["La", 0.1592, 0.583, 0.9718], ["O", 0.6982, 0.0015, 0.2601], ["O", 0.2107, 0.3986, 0.068], ["La", 0.264, 0.9072, 0.4862], ["Hf", 0.9279, 0.8691, 0.9062], ["La", 0.283, 0.5356, 0.3138], ["O", 0.6208, 0.7064, 0.9031], ["La", 0.5006, 0.0578, 0.3093], ["La", 0.8058, 0.5638, 0.9373], ["Hf", 0.0937, 0.0303, 0.0308], ["O", 0.38, 0.1733, 0.4425], ["O", 0.6441, 0.2364, 0.7164], ["La", 0.4787, 0.0876, 0.636], ["O", 0.9122, 0.3245, 0.2318], ["Hf", 0.4913, 0.6027, 0.9526], ["La", 0.9595, 0.3703, 0.7175], ["O", 0.8814, 0.1701, 0.6984], ["La", 0.2527, 0.3, 0.8558], ["Hf", 0.507, 0.75, 0.4624], ["La", 0.5283, 0.342, 0.0995], ["La", 0.7216, 0.5581, 0.5755], ["O", 0.2124, 0.1605, 0.9986], ["O", 0.1168, 0.0783, 0.4797], ["O", 0.1649, 0.6583, 0.1832], ["La", 0.6679, 0.859, 0.7557], ["O", 0.9646, 0.7032, 0.8967], ["La", 0.773, 0.1639, 0.896], ["O", 0.1243, 0.2352, 0.7022], ["O", 0.6932, 0.0165, 0.613], ["O", 0.6413, 0.3744, 0.272], ["O", 0.0431, 0.4995, 0.574], ["Hf", 0.7643, 0.1793, 0.5704], ["O", 0.4216, 0.1686, 0.1603], ["O", 0.6297, 0.1859, 0.4485], ["O", 0.393, 0.2918, 0.6814], ["O", 0.0938, 0.43, 0.8572], ["O", 0.6047, 0.4524, 0.9185], ["O", 0.3883, 0.4857, 0.8531], ["O", 0.1508, 0.3699, 0.3509], ["La", 0.6679, 0.8631, 0.1103], ["O", 0.1837, 0.9262, 0.2964], ["O", 0.1274, 0.8431, 0.6139], ["O", 0.9856, 0.8904, 0.0786], ["O", 0.1952, 0.6647, 0.7729], ["O", 0.7629, 0.9381, 0.9349]]}, "run_times": ["r²SCAN and HSE06 on the channel's crystal in our DFT code (4 atoms): 11 s on 16 vCPUs (Intel Xeon).", "melt, quench and vibrations of the glass with PET-MAD, 6 runs (91 atoms): 1,328 to 1,493 s each on 4 vCPUs (AMD EPYC).", "r²SCAN relaxation of the glass in our DFT code, 6 runs (91 atoms): 168 to 348 s each on 16 vCPUs (AMD EPYC, Intel Xeon).", "levels of the glass in our DFT code, once with HSE06 and twice with dielectric-dependent PBE0, 6 runs (91 atoms): 283 to 843 s each on 16 vCPUs (AMD EPYC, Intel Xeon).", "melt and quench of the insulator on the channel with PET-MAD, 10 runs (268 atoms): 1,113 to 5,757 s each on 16 vCPUs (AMD EPYC).", "r²SCAN relaxation of the stack in our DFT code, 10 runs (358 atoms): 402 to 1,560 s each on 16 vCPUs (Intel Xeon)."]}